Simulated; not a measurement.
{"formula": "Ag2Co3(P2O7)2", "space_group": "P-1", "property": "surface energy and band edges", "of": {"face": "(0 0 1)", "termination": "O, with Ag at 0.26 Å beneath it as cut"}, "method": {"name": "r²SCAN+U (U = 2.3 eV on Co) on a slab, with HSE06 for the band edges that are marked so", "program": "dft", "known_error": "Magnets with a gap are untested, and on ten faces of other crystals ionisation energies were on average 0.8 eV too low in r²SCAN and 0.4 eV off in HSE06, and up to 1.7 and 1.1 too low. No slab in those tests had a U."}, "notes": ["The slab was started in the crystal's magnetic order, and no other was tried at the face.", "The moments are sizes, for each element's outermost atoms, however deep those lie. Each is within a sphere whose radius is about 0.4 of its atom's shortest bond, so a change in that bond at the face changes the value by that alone.", "The cut breaks 24.5 Ag–O (2.39 to 2.65 Å) bonds per nm², for the two new faces together.", "In the slab's middle, the orbitals that have a U started from the crystal's own filling. Near its faces they went on from a thinner slab's, which had started from that too. The free atoms were slightly shaken. The outer ions' other fillings weren't searched, and one may lie lower.", "The slab is bare and stoichiometric. A learned potential (PET-OMat) chose its cut and starting positions, from which r²SCAN+U relaxed it, with its middle held. A reconstruction may have been missed.", "The remaining notes are on the crystal's structure and ground state.", "In our tests on oxides, the gap in r²SCAN with a U missed measured ones by 0.5 eV on average, and was about as often too wide as too narrow.", "r²SCAN+U can choose the wrong magnetic order, or give one to a crystal that really has none."], "caution": "Some of these results are doubtful; see the notes after them.", "structure": {"cell": {"a": 5.326, "b": 6.421, "c": 16.422, "alpha": 81.02, "beta": 81.14, "gamma": 72.78}, "sites": [["Ag", "2i", 0.1067, 0.2689, 0.4767], ["Ag", "2i", 0.4052, 0.7309, 0.6315], ["Co", "2i", 0.0263, 0.6393, 0.3011], ["Co", "2i", 0.2015, 0.2824, 0.0872], ["Co", "2i", 0.2336, 0.9581, 0.841], ["P", "2i", 0.1791, 0.1031, 0.2793], ["P", "2i", 0.2932, 0.7818, 0.0418], ["P", "2i", 0.3622, 0.4261, 0.8248], ["P", "2i", 0.4217, 0.761, 0.4138], ["O", "2i", 0.0175, 0.0239, 0.727], ["O", "2i", 0.0397, 0.3073, 0.3226], ["O", "2i", 0.1192, 0.9855, 0.0809], ["O", "2i", 0.1588, 0.6029, 0.0499], ["O", "2i", 0.1742, 0.6494, 0.8438], ["O", "2i", 0.2134, 0.2849, 0.7959], ["O", "2i", 0.2816, 0.3463, 0.593], ["O", "2i", 0.2605, 0.613, 0.3977], ["O", "2i", 0.3066, 0.8678, 0.4927], ["O", "2i", 0.351, 0.1411, 0.1988], ["O", "2i", 0.3957, 0.5519, 0.2317], ["O", "2i", 0.3957, 0.9577, 0.3383], ["O", "2i", 0.4098, 0.8417, 0.9531], ["O", "2i", 0.4427, 0.3009, 0.9131]], "relaxed_in": "r²SCAN+U (U = 2.3 eV on Co)", "starting_structure": "a measured one from the Crystallography Open Database", "slab": {"atoms": 92, "thickness_A": 32.2, "surface_cell": {"a": 5.33, "b": 6.42, "gamma": 72.8}}}, "values": {"surface_energy_J_per_m2": 0.55, "ionisation_energy_eV": 6.48, "electron_affinity_eV": 3.87, "ionisation_energy_hse06_eV": 7.05, "electron_affinity_hse06_eV": 3.44, "gap_at_face_eV": 2.62, "tensile_surface_stress_averaged_over_directions_N_per_m": 1.3, "outer_atoms_move_out_from_slab_middle_A": {"O": -0.11}, "moment_within_spheres_of_topmost_atoms_μB": {"Co": 2.67}, "their_moment_within_spheres_in_the_crystal_μB": {"Co": 2.65}}, "ground_state": {"method": "r²SCAN+U", "program": "dft", "energy_above_hull_meV_per_atom": 0, "magnetic_order": "antiferromagnetic", "kind_of_order_is_decided_in_this_method": false}, "notes_on_the_results": {"notes": ["Those differ slightly, which adds to the error of any difference between the runs, and can by itself fail a check.", "In HSE06 the crystal and the slab may have their open shells in different states, so its band edges are less sure.", "Another cut of this face, which the learned potential puts about as low or lower, wasn't calculated to the end or failed a check.", "The remaining notes are on the crystal's structure and ground state.", "The magnetic order is undecided, since the lowest states are too close to rank with confidence."]}, "run_times": {"this_property": ["The learned potential PET-OMat, first guess at the structure, which DFT may not use (46 atoms): 22 s on 4 vCPUs (AMD EPYC).", "The learned potential PET-OMat, screening and relaxations of candidate slabs, 4 runs: from 5.1 min (at most 96 atoms, 1 face) to 30 min (at most 200 atoms, 10 faces) on 16 vCPUs (AMD EPYC), summing to 49 min.", "r²SCAN+U relaxation in a fixed cell, 9 runs (spin-polarised): from 1.9 min (46 atoms, 12 k-points, cell with vacuum, 7 steps) to 20 min (138 atoms, 4 k-points, cell with vacuum, 16 steps) on 16 vCPUs (AMD EPYC), summing to 48 min.", "r²SCAN+U single point, 10 runs (spin-polarised): from 31 s (46 atoms, 6 k-points, cell with vacuum) to 3.5 min (138 atoms, 8 k-points, cell with vacuum) on 16 vCPUs (AMD EPYC), summing to 15 min.", "r²SCAN+U single point with band energies, 3 runs (spin-polarised): from 42 s (46 atoms, 16 k-points, bands at 1 k-point) to 7.7 min (138 atoms, 8 k-points, bands at 14 k-points, cell with vacuum) on 16 vCPUs (AMD EPYC), summing to 14 min.", "HSE06 single point (46 atoms, 16 k-points, spin-polarised): 2.8 min on 32 vCPUs (AMD EPYC).", "HSE06 single point (46 atoms, 6 k-points, spin-polarised, cell with vacuum): 46 min on 16 vCPUs (AMD EPYC).", "Together these used 47 vCPU-hours.", "These runs were for 4 cuts of its faces together."]}}